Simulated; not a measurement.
{"title": "The residual resistivity of NiSi (MnP type) with B on sites of Si, 12.0 for each 100 of all its sites, which is 24% of its Si sites", "composition, at.%": {"Ni": 50.0, "Si": 38.0, "B": 12.0}, "the perfect crystal": "NiSi (MnP type), Pnma (62)", "series": ["The residual resistivity of NiSi (MnP type) with B on sites of Si", "The residual resistivity of NiSi (MnP type) with defects, about 12 for each 100 of all the crystal's sites", "The residual resistivity of silicides with B on sites of Si, about 12 for each 100 of all the crystal's sites"], "method": "The Kubo–Greenwood formula, summed by our own script on the levels and velocities of plane-wave PAW DFT in VASP 6.6.1, in r²SCAN, PBEsol and LDA, all on structures that PBEsol relaxed at 520 eV on 2×2×2 k-points. Each method has one self-consistent run on each cell, on 8 other inequivalent k-points, at 400 eV, with a Gaussian smearing of 0.1 eV and the PBE PAW datasets B, Si and Ni. These cells have no spin, since PBEsol, begun with parallel moments, had kept none over 0.15 μB by the end of its relaxation, though its iterations can lose weak ones. A periodic cell conducts perfectly by itself, so each one's conductivity, as a mean over directions, was summed with an added scattering rate η of 0.1 to 0.5 eV (a Lorentzian's half width), and fitted to 1/(ρ + aη) + cη. The result is the cells' mean ρ, and the extrapolation is our own. The atoms are at rest, so it leaves out phonons, as well as grain boundaries, surfaces, spin–orbit coupling and localisation beyond the cell.", "structures found by": "Three supercells of different shapes each had 96 Ni and 96 Si sites. In each, 23 random Si atoms were replaced by B. Each cell was shaken and relaxed on the learned potential PET-MAD, and PBEsol then relaxed its atoms and its cell. The disorder is frozen in, and wasn't annealed. We didn't calculate whether the crystal would hold so much, or would hold it in this form, so a real film may instead have other defects, clusters or a second phase.", "our tests": "We compared about 680 of our results with about 3 defects for each 100 sites, in PBEsol, with the dilute limit by another method and program, which they needn't match exactly. In hosts with ample carriers, about 530 defects with no spin gave a median of 0.99 times that limit, with four fifths between 0.78 and 1.22 times, and all between 0.3 and 2.5. Another 70 weak scatterers, whose limit is under 5 µΩ·cm, gave 0.8 to 2.3 times, and 34 that were run with spin 0.2 to 1.9. In semimetals and other hosts with few carriers, 46 gave 0.1 to 3.3 times. That leaves out the cases that we call unresolved and ten whose guests lay in another place, and no larger amount was compared. The functionals share these errors, so their spread is no bound on them.", "lab check": "This method narrowly passed its lab check on crystals. r²SCAN (or PBEsol, for three with moments) was off by a factor of 1.32 on average, where our limit for passing is 1.35, against the measured residual resistivities of 21 crystals with 2 to 26% of vacancies or solutes. It gave 0.6 to 1.3 times the measured value, but 3.5 times for one nitride whose perfect crystal is unstable. It put in the right order all ten pairs that differ only in amount, and whose measured values differ by over 20%. None had interstitials or exchanged atoms, and none was of NiAl, TiN, Ru, Mo, Rh or Ir.", "doubts": ["Some of these results are doubtful; see the notes after them."], "results": {"r²SCAN": {"the residual resistivity, in µΩ·cm": 27.5, "the same from each cell alone, µΩ·cm": [21.4, 31.5, 29.5], "the same from η of 0.2 to 0.6 eV, µΩ·cm": 33.0, "the same for the perfect crystal, which should give zero, µΩ·cm": 0.9, "states at the Fermi level, per eV and atom": 0.25, "the perfect crystal's states there": 0.26}, "PBEsol": {"the residual resistivity, in µΩ·cm": 26.3, "the same from each cell alone, µΩ·cm": [20.2, 30.5, 28.3], "the same from η of 0.2 to 0.6 eV, µΩ·cm": 31.7, "the same for the perfect crystal, which should give zero, µΩ·cm": 0.9, "states at the Fermi level, per eV and atom": 0.26, "the perfect crystal's states there": 0.27}, "LDA": {"the residual resistivity, in µΩ·cm": 25.8, "the same from each cell alone, µΩ·cm": [19.8, 29.9, 27.9], "the same from η of 0.2 to 0.6 eV, µΩ·cm": 31.1, "the same for the perfect crystal, which should give zero, µΩ·cm": 0.9, "states at the Fermi level, per eV and atom": 0.26, "the perfect crystal's states there": 0.27}}, "the methods' range, as % of their mean": 6, "the resistivity over the number of defects for each 100 of all the sites, µΩ·cm": {"r²SCAN": 2.3, "PBEsol": 2.2, "LDA": 2.2}, "each element's rough share of the states at the Fermi level within the atoms' spheres, in r²SCAN, %": {"Ni": 82, "Si": 13, "B": 5}, "the relaxed cells, in PBEsol": {"density, g/cm³": 6.27, "the perfect crystal's density, g/cm³": 6.09, "swelling over the perfect crystal with as many sites, % by volume (unsure by 0.5 points or more)": -7.5, "the largest principal strain of any cell against the perfect crystal, at equal volumes, % (unsure by up to 2 points)": 5.9, "rms move of the atoms from their sites, Å": 0.16, "shortest and typical distance from an atom of the first element to the nearest of the second, Å": {"B–B": [2.19, 2.92], "B–Si": [2.26, 2.4], "B–Ni": [2.0, 2.08], "Si–Si": [2.45, 2.55], "Si–Ni": [2.19, 2.25], "Ni–Ni": [2.4, 2.51]}}, "the first cell": {"vectors, Å": [[0.002, 6.074, -11.342], [-10.207, -6.049, -5.654], [-10.206, 6.047, 5.656]], "atoms, Å": [["B", -11.74, 0.81, -3.26], ["B", -14.27, 0.72, 0.48], ["B", -13.69, 8.21, -8.15], ["B", -11.82, 3.78, -8.92], ["B", -11.71, 3.8, 2.46], ["B", -9.27, 0.74, -10.97], ["B", -6.1, 2.36, -6.04], ["B", -8.55, 2.27, -2.54], ["B", -6.0, 2.26, -0.32], ["B", -8.58, 8.37, -8.11], ["B", -6.09, 5.3, -6.1], ["B", -9.18, 3.75, -5.32], ["B", -8.64, 5.26, 3.19], ["B", -8.53, 8.4, -2.51], ["B", -16.21, 2.37, -5.98], ["B", -16.25, 5.18, -6.07], ["B", -3.46, 2.33, -2.54], ["B", -11.12, -3.73, -6.05], ["B", -13.72, 2.3, -13.83], ["B", -11.16, 2.31, -11.63], ["B", -11.19, -0.74, -6.03], ["B", -13.66, 2.29, -8.18], ["B", -16.97, 3.78, -3.14], ["Si", -14.48, 0.86, -5.25], ["Si", -13.65, 2.22, -2.46], ["Si", -11.19, 2.29, -0.3], ["Si", -11.09, 8.3, -6.03], ["Si", -11.89, 6.89, -8.88], ["Si", -14.36, 3.8, -10.96], ["Si", -13.58, 5.19, -8.09], ["Si", -11.14, 5.28, -6.16], ["Si", -14.37, 3.7, -5.35], ["Si", -13.79, 5.29, -2.42], ["Si", -11.03, 5.29, -0.44], ["Si", -11.8, 3.74, -3.21], ["Si", -14.46, 3.75, 0.47], ["Si", -3.43, -0.74, -2.34], ["Si", -11.3, 11.39, -6.26], ["Si", -14.51, 6.65, -5.23], ["Si", -3.45, 2.28, -8.1], ["Si", -11.16, 8.34, -0.34], ["Si", -11.71, 6.72, -3.24], ["Si", -9.44, -2.23, -5.25], ["Si", -8.66, -0.71, -2.35], ["Si", -6.02, 5.38, -11.9], ["Si", -6.65, -2.34, -3.23], ["Si", -8.68, 2.22, -8.11], ["Si", -6.67, 0.73, -8.92], ["Si", -9.26, 0.72, -5.27], ["Si", -6.81, 0.87, -3.26], ["Si", -9.3, 0.79, 0.39], ["Si", -6.09, 8.39, -6.05], ["Si", -6.77, 6.87, -8.88], ["Si", -9.37, 3.71, -10.94], ["Si", -8.62, 5.28, -8.12], ["Si", -6.8, 3.77, -8.95], ["Si", -8.53, 5.29, -2.33], ["Si", -6.05, 5.31, -0.56], ["Si", -6.7, 3.73, -3.2], ["Si", -9.22, 3.74, 0.4], ["Si", -16.18, 5.31, -11.75], ["Si", -6.82, 3.76, 2.49], ["Si", -9.23, 6.74, -5.25], ["Si", -6.8, 6.91, -3.27], ["Si", -9.17, 6.87, 0.47], ["Si", -18.73, 2.33, -2.45], ["Si", -16.21, 2.11, -0.31], ["Si", -16.96, 0.74, -3.28], ["Si", -9.38, 9.94, -5.31], ["Si", -18.88, 5.28, -8.06], ["Si", -16.91, 3.82, -8.88], ["Si", -4.14, 0.76, -5.22], ["Si", -1.68, 0.81, -3.3], ["Si", -4.24, 0.85, 0.35], ["Si", -11.91, 0.87, -14.47], ["Si", -4.11, 3.79, -10.99], ["Si", -3.53, 5.37, -8.04], ["Si", -11.12, -0.65, -11.76], ["Si", -1.64, 3.82, -8.93], ["Si", -4.39, 3.85, -5.32], ["Si", -13.79, -0.74, -7.96], ["Si", -11.85, -2.19, -8.84], ["Si", -14.32, -2.26, -5.26], ["Si", -13.6, -0.72, -2.41], ["Si", -11.18, 5.31, -11.85], ["Si", -11.89, -2.28, -3.3], ["Si", -14.4, 0.79, -10.94], ["Si", -10.99, 2.29, -6.05], ["Si", -11.97, 0.82, -8.87], ["Si", -9.39, -5.25, -5.37], ["Si", -8.54, 2.25, -13.75], ["Si", -6.05, 2.21, -11.75], ["Si", -16.95, 6.76, -8.85], ["Si", -9.28, -2.18, -10.94], ["Si", -8.5, -0.79, -8.12], ["Si", -6.02, -0.72, -6.06], ["Ni", -15.27, 0.75, -1.79], ["Ni", -12.69, 2.13, -4.54], ["Ni", -10.08, 2.37, -3.93], ["Ni", -12.83, 0.8, -0.91], ["Ni", -15.29, 6.64, -7.36], ["Ni", -12.78, 2.46, 1.25], ["Ni", -10.19, 2.32, 1.85], ["Ni", -12.8, 6.93, -6.77], ["Ni", -15.25, 3.7, -7.39], ["Ni", -12.74, 5.21, -10.22], ["Ni", -10.31, 5.3, -9.61], ["Ni", -12.71, 3.55, -6.85], ["Ni", -15.38, 3.69, -1.75], ["Ni", -12.78, 5.28, -4.62], ["Ni", -10.11, 5.08, -3.99], ["Ni", -12.75, 3.81, -1.05], ["Ni", -4.96, 3.65, -13.15], ["Ni", -12.69, 5.1, 1.16], ["Ni", -10.17, 5.25, 1.82], ["Ni", -12.72, 9.6, -6.92], ["Ni", -5.11, 0.96, -7.32], ["Ni", -12.81, 8.22, -4.59], ["Ni", -10.15, 8.34, -3.88], ["Ni", -12.7, 6.76, -1.06], ["Ni", -10.24, 3.62, -13.06], ["Ni", -7.71, -0.82, -4.55], ["Ni", -5.14, -0.67, -3.83], ["Ni", -7.62, 3.8, -12.39], ["Ni", -10.24, 0.57, -7.36], ["Ni", -7.78, 2.14, -10.3], ["Ni", -5.15, 2.33, -9.58], ["Ni", -7.55, 0.86, -6.71], ["Ni", -10.24, 0.93, -1.84], ["Ni", -7.67, 2.4, -4.69], ["Ni", -5.08, 2.27, -3.89], ["Ni", -7.62, 0.99, -1.14], ["Ni", -10.08, 6.92, -7.47], ["Ni", -7.58, 2.26, 1.02], ["Ni", -5.08, 2.32, 1.81], ["Ni", -7.57, 6.79, -6.75], ["Ni", -10.28, 3.77, -7.58], ["Ni", -7.69, 5.35, -10.33], ["Ni", -5.15, 5.29, -9.63], ["Ni", -7.64, 3.76, -6.73], ["Ni", -10.04, 3.62, -1.77], ["Ni", -7.62, 5.18, -4.67], ["Ni", -5.18, 5.38, -3.89], ["Ni", -7.54, 3.55, -1.12], ["Ni", -10.17, 9.82, -7.52], ["Ni", -7.66, 5.24, 1.03], ["Ni", -15.33, -0.79, -3.92], ["Ni", -7.74, 9.94, -6.84], ["Ni", -10.03, 6.98, -1.76], ["Ni", -7.76, 8.45, -4.6], ["Ni", -15.25, 2.3, -9.51], ["Ni", -7.56, 7.11, -1.11], ["Ni", -10.19, 6.88, 3.85], ["Ni", -17.78, 2.47, -4.58], ["Ni", -15.44, 2.41, -3.89], ["Ni", -17.89, 0.6, -1.17], ["Ni", -10.12, 9.7, -1.8], ["Ni", -17.93, 5.31, -10.29], ["Ni", -15.24, 5.43, -9.63], ["Ni", -17.74, 3.71, -6.76], ["Ni", -5.05, 1.02, -1.76], ["Ni", -2.66, 2.42, -4.57], ["Ni", -10.25, -3.72, -9.53], ["Ni", -2.5, 1.06, -1.16], ["Ni", -5.08, 6.88, -7.41], ["Ni", -12.73, -3.83, -4.65], ["Ni", -10.28, -3.82, -3.92], ["Ni", -12.73, 1.01, -12.39], ["Ni", -5.19, 3.77, -7.38], ["Ni", -2.61, 5.42, -10.27], ["Ni", -10.31, -0.63, -15.24], ["Ni", -2.55, 3.82, -6.73], ["Ni", -5.01, 3.56, -1.71], ["Ni", -12.85, -0.78, -10.27], ["Ni", -10.2, -0.56, -9.63], ["Ni", -12.65, -2.39, -6.72], ["Ni", -15.19, 3.71, -13.13], ["Ni", -12.68, -0.55, -4.62], ["Ni", -10.32, -0.65, -3.86], ["Ni", -12.7, 3.58, -12.49], ["Ni", -15.29, 1.04, -7.38], ["Ni", -12.7, 2.45, -10.21], ["Ni", -10.28, 2.1, -9.69], ["Ni", -12.76, 0.9, -6.76], ["Ni", -10.21, 0.99, -12.95], ["Ni", -7.74, -3.8, -4.59], ["Ni", -15.19, 2.02, 1.81], ["Ni", -7.66, 0.61, -12.29], ["Ni", -10.22, -2.19, -7.33], ["Ni", -7.57, -0.86, -10.26], ["Ni", -15.43, 5.04, -3.91], ["Ni", -7.62, -2.28, -6.69]]}, "notes_on_the_results": {"doubts": ["In PBEsol and LDA a higher range of η moves the value by over 20%.", "A cell changed its shape by 6%, which a film's surroundings might not allow."]}, "run_times": ["relaxations with the learned potential PET-MAD, and not DFT, 4 runs (192 atoms): 35 to 49 s each on 4 vCPUs (AMD EPYC).", "PBEsol test for moments, in VASP, 4 runs (192 atoms): 892 to 1,913 s each on 32 vCPUs (AMD EPYC).", "PBEsol relaxation, in VASP, 5 runs (192 atoms): 590 to 5,317 s each on 32 vCPUs (AMD EPYC, Intel Xeon).", "r²SCAN single point with optical matrix elements, in VASP, 6 runs (192 atoms): 1,350 to 2,408 s each on 32 vCPUs (AMD EPYC, Intel Xeon).", "PBEsol single point with optical matrix elements, in VASP, 6 runs (192 atoms): 1,057 to 1,869 s each on 32 vCPUs (AMD EPYC, Intel Xeon).", "LDA single point with optical matrix elements, in VASP, 6 runs (192 atoms): 983 to 1,858 s each on 32 vCPUs (AMD EPYC, Intel Xeon)."]}